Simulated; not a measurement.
{"formula": "TbPO4", "space_group": "I4_1/amd", "property": "relaxed structure and ground state", "method": {"name": "r²SCAN", "program": "our DFT code", "in_general": "The crystal is relaxed with density functional theory in our DFT code, a plane-wave PAW code, using r²SCAN, a meta-GGA functional, with spin. DFT starts from a learned potential's guess (PET-MAD or PET-OMat) where that lies near the starting structure, and from the starting structure too where the guess goes far. A few collinear magnetic orders are tried wherever a moment survives, and the relaxation keeps the starting symmetry unless such an order lowers it. All this is at 0 K, for perfectly ordered crystals, without zero-point energy, spin–orbit coupling, a Hubbard U or long-range dispersion forces.", "caveats": ["Holding 4f in the core leaves false steps in formation energy. Beyond La's own error against measurement, our sesquioxides in plain r²SCAN are bound too weakly by 0.4 eV for each Pr, 0.25 for Nd and 0.1 for Sm, and too strongly by up to 0.1 for Tb to Er and 0.2 for Tm.", "The steps are smaller in alloys. The energy above competing phases mostly cancels these steps. A frozen 4f shell overstates the lanthanides' contraction. In our r²SCAN tests against measured cells, insulators' volumes were typically 2% too large with Pr or Nd and 1 to 2% too small with Dy to Tm, against 0.5% too large with Y, La or Lu.", "Our PAW files hold the 4f electrons of Tb in the core, as those of a trivalent ion, so its 4f moments and levels are left out unless a method treats that shell by name."]}, "notes": ["Tb is calculated as trivalent, with its 4f electrons held in the core, so their moment and levels are left out. Its PAW file is pslibrary's, regenerated by Quantum ESPRESSO 7.5's atomic code with an added f projector that was set by agreement with VASP.", "Holding 4f in the core leaves false steps in formation energy. Beyond La's own error against measurement, our sesquioxides in plain r²SCAN are bound too weakly by 0.4 eV for each Pr, 0.25 for Nd and 0.1 for Sm, and too strongly by up to 0.1 for Tb to Er and 0.2 for Tm. Gd's and Lu's, with 4f in the valence, are 0.15 and 0.2 too weak on that scale. The steps are smaller in alloys. The energy above competing phases mostly cancels these steps. A frozen 4f shell overstates the lanthanides' contraction. In our r²SCAN tests against measured cells, insulators' volumes were typically 2% too large with Pr or Nd and 1 to 2% too small with Dy to Tm, against 0.5% too large with Y, La or Lu."], "structure": {"origin_choice": 2, "cell": {"a": 6.926, "c": 6.043}, "sites": [["Tb", "4a", 0, 0.75, 0.125], ["P", "4b", 0, 0.25, 0.375], ["O", "16h", 0, 0.0758, 0.2163]], "relaxed_in": "r²SCAN", "starting_structure": "a measured one from the Crystallography Open Database", "before_relaxation": {"space_group": "I4_1/amd", "origin_choice": 2, "cell": {"a": 6.931, "c": 6.061}, "sites": [["Tb", "4a", 0, 0.75, 0.125], ["P", "4b", 0, 0.25, 0.375], ["O", "16h", 0, 0.0764, 0.2175]]}}, "values": {"volume_Å3_per_atom": 12.08, "density_g_per_cm3": 5.82, "band_gap_eV": 6.68, "least_direct_gap_eV": 6.83, "magnetic_order_without_4f_moments": "none"}, "measured": ["Measured at an unlisted temperature: a = 6.931 Å and c = 6.061 Å (Ni et al., American Mineralogist 80, 21, 1995; COD 9001655). The relaxed volume is 0.4% smaller. In the measured cell, the relaxed fractional coordinates put every atom within 0.01 Å of its measured place."], "notes_on_the_results": {"notes": ["Relaxed TbPO₄: space group I4_1/amd, 12 atoms in the primitive cell, 12.08 Å³ per atom, 5.82 g/cm³", "Neighbours: Tb has 8 O (4 at 2.32 and 4 at 2.39 Å) [distorted TbO₈ triangular dodecahedron]. P has 4 O at 1.54 Å. O has 1 P at 1.54 Å and 2 Tb at 2.32 and 2.39 Å. The shortest Tb–Tb distance is 3.78 Å.", "Formation energy: −3.315 eV per atom, from hcp Tb (space group P6_3/mmc), black P (space group Cmce; measured enthalpies start from red P or else from white P, which lies higher) and O₂ molecules.", "Magnetism: no moments survive from a start with parallel spins. Tb's 4f moment is left out, since its 4f electrons are held in the core.", "Band gap (r²SCAN): 6.68 eV, indirect, from Γ to a point near k = (0.33, 0.33, 0). The least direct gap is 6.83 eV, at Γ. Here k is in the reciprocal axes of the conventional cell."]}, "run_times": {"this_calculation": ["Our DFT code, r²SCAN single point, 2 runs (12 atoms): 10 s (4×4×4 k-mesh, spin-polarised) and 10 s (256 k-points) on 4 vCPUs (Intel Xeon).", "Our DFT code, r²SCAN relaxation (12 atoms, 4×4×4 k-mesh, 5 steps): 12 s on 4 vCPUs (Intel Xeon).", "Our DFT code, r²SCAN single point with band energies, 3 runs (12 atoms, 4×4×4 k-mesh): from 7 s (bands at 10 k-points) to 13 s (bands at 61 k-points) on 4 vCPUs (Intel Xeon), summing to 28 s.", "Together these used 4.0 vCPU-minutes."]}}